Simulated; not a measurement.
{"series": "Planar faults in L1₂ Ni3Si", "what_changes": "the fault or slip", "about": "These values are gathered from the members' own records, and the series may have further members that aren't given here. A pair of members is compared in the methods that have both. The methods disagree on it if two put it in opposite orders, each by more than any stated margin, and it's otherwise too close to tell if one is within that margin. Signs are counted likewise. A percentage is null where the mean size is within the margin. Agreement between methods doesn't show that they're right.", "quantities": [{"quantity": "the fault's energy, in mJ/m²", "methods_and_checks": [{"for": ["antiphase boundary on (0 0 1), with a shift of 1/2[1 1 0]", "antiphase boundary on (1 1 1), with a shift of 1/2[1 -1 0]", "superlattice extrinsic stacking fault on (1 1 1), with a shift of 1/3[-1 -1 2] on each of two neighbouring planes", "superlattice intrinsic stacking fault on (1 1 1), with a shift of 1/3[-1 -1 2]"], "about": "r²SCAN relaxed a member in the DFT code, with plane waves and PAW, and any other functional is a single point on that structure, scaled to its own volume but for HSE06 and TASK. This method missed its check against measurements. On 15 faults in eight ordered metals the median error was 41% (57 mJ/m²), 13 were too high, seven of them twofold or more, and only 52 of 75 pairs were in the right order."}, {"for": ["coherent twin boundary on (1 1 1)"], "about": "r²SCAN relaxed a member in the DFT code, with plane waves and PAW, and any other functional is a single point on that structure, scaled to its own volume but for HSE06 and TASK. Boundaries of this sort haven't been checked against measurements."}], "members": [{"member": "antiphase boundary on (0 0 1), with a shift of 1/2[1 1 0]", "note": "For 1 of the structures r²SCAN's search found a state with moments on most atoms of an element, of up to 0.2 μB, and up to 0.3 meV an atom lower. The host isn't a magnet, so that was taken as the functional's error, and the state without spin is given.", "r2SCAN": 609.0, "PBEsol": 627.0, "RPBE": 549.0, "LDA": 657.0}, {"member": "antiphase boundary on (1 1 1), with a shift of 1/2[1 -1 0]", "r2SCAN": 543.0, "PBEsol": 552.0, "RPBE": 471.0, "LDA": 575.0}, {"member": "coherent twin boundary on (1 1 1)", "r2SCAN": 236.0, "PBEsol": 238.0, "RPBE": 220.0, "LDA": 247.0}, {"member": "superlattice extrinsic stacking fault on (1 1 1), with a shift of 1/3[-1 -1 2] on each of two neighbouring planes", "r2SCAN": 436.0, "PBEsol": 439.0, "RPBE": 398.0, "LDA": 454.0}, {"member": "superlattice intrinsic stacking fault on (1 1 1), with a shift of 1/3[-1 -1 2]", "r2SCAN": 418.0, "PBEsol": 421.0, "RPBE": 377.0, "LDA": 435.0}], "agreement": {"margin": 2.0, "all methods": {"on_each_member's_sign": {"agree": 5, "disagree": 0}, "on_each_pair's_order": {"agree": 10, "disagree": 0}}, "PBEsol against r2SCAN": {"on_each_member's_sign": {"agree": 5, "disagree": 0}, "on_each_pair's_order": {"agree": 10, "disagree": 0}, "mean_difference": 7.0, "mean_absolute_difference_as_percent_of_the_mean_size": 1.6, "mean_absolute_difference_in_changes_between_members_as_percent_of_their_mean_size": 4.4}, "RPBE against r2SCAN": {"on_each_member's_sign": {"agree": 5, "disagree": 0}, "on_each_pair's_order": {"agree": 10, "disagree": 0}, "mean_difference": -45.4, "mean_absolute_difference_as_percent_of_the_mean_size": 10.1, "mean_absolute_difference_in_changes_between_members_as_percent_of_their_mean_size": 15.4}, "LDA against r2SCAN": {"on_each_member's_sign": {"agree": 5, "disagree": 0}, "on_each_pair's_order": {"agree": 10, "disagree": 0}, "mean_difference": 25.2, "mean_absolute_difference_as_percent_of_the_mean_size": 5.6, "mean_absolute_difference_in_changes_between_members_as_percent_of_their_mean_size": 10.2}}}]}